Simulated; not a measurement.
{"formula": "Cs3RbOs2O8", "space_group": "P-3m1", "property": "a calculation that gave no result", "of": {"calculation": "magnetocrystalline anisotropy", "settings": {"functional": "r2SCAN", "self-consistent": false}}, "method": {"name": "magnetocrystalline anisotropy, for the crystal as relaxed in r²SCAN", "program": "dft"}, "notes": ["The remaining notes are on the crystal's structure and ground state.", "With spin–orbit coupling a gap in r²SCAN is usually too narrow, so it needn't be nearer the real one than the gap without.", "The magnetic orders were compared without spin–orbit coupling, which is strong on Os, and can change which is lowest.", "r²SCAN can choose the wrong magnetic order, or give one to a crystal that really has none."], "caution": "The crystal's structure or ground state is in some doubt; see the notes after the results.", "structure": {"cell": {"a": 6.521, "c": 8.503}, "sites": [["Cs", "1a", 0, 0, 0], ["Cs", "2d", "1/3", "2/3", 0.3429], ["Rb", "1b", 0, 0, 0.5], ["Os", "2d", "1/3", "2/3", 0.7967], ["O", "2d", "1/3", "2/3", 1.0046], ["O", "6i", 0.187, 0.813, 0.7123]], "relaxed_in": "r²SCAN", "starting_structure": "a calculated one from the Alexandria database"}, "ground_state": {"method": "r²SCAN", "program": "dft", "energy_above_hull_meV_per_atom": 27, "magnetic_order": "antiferromagnetic"}, "notes_on_the_results": {"notes": ["The anisotropy is not settled, since second variation couldn't be solved, and self-consistent runs alone aren't made for an order of so low a symmetry. The finest k-mesh has 24 points, with a smearing of 0.05 eV.", "The remaining notes are on the crystal's structure and ground state.", "Without a U, the gap in r²SCAN of a compound with moments on an open d shell can be several times too narrow."]}, "run_times": {"this_calculation": ["r²SCAN single point with force-theorem magnetic anisotropy, stopped by an error (28 atoms, 24 k-points, spin-polarised): 97 s on 16 vCPUs (Intel Xeon).", "r²SCAN single point (28 atoms, 24 k-points, spin-polarised): 35 s on 16 vCPUs (Intel Xeon).", "pymatgen, Ewald sums of magnetic dipoles: 1 s on 4 vCPUs (AMD EPYC).", "Together these used 35 vCPU-minutes."]}}